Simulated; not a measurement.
{"series": "The ions of SiHₙ(NH2)2, in the gas", "what_changes": "the number of H ligands, n", "about": "These values are gathered from the members' own records, and the series may have further members that aren't given here. A pair of members is compared in the methods that have both. The methods disagree on it if two put it in opposite orders, each by more than any stated margin, and it's otherwise too close to tell if one is within that margin. Signs are counted likewise. A percentage is null where the mean size is within the margin. Agreement between methods doesn't show that they're right.", "quantities": [{"quantity": "the vertical ionisation energy, in eV", "methods_and_checks": ["Single points in PySCF, in a triple-zeta basis with diffuse functions (quadruple zeta for CCSD(T)), on ωB97X-D3(BJ) structures, with a shared spin–orbit shift and, unless the value is vertical, zero-point energy. A member may never have been made. The check that follows covers only the members that are marked as within it. On 58 measured vertical ionisation energies of main-group molecules (all closed-shell, and mostly halides, hydrides and organics), ωB97M-V is off by a mean of 0.14 eV (1.3%), which passes the limit of 3% that was set beforehand, as do its trends."], "members": [{"member": "Si(NH2)2", "ωB97M-V": 8.83, "PBE0-D3(BJ)": 8.66, "r²SCAN-D4": 8.53, "B2GP-PLYP-D3(BJ)": 8.71, "CCSD(T)": 8.84}, {"member": "SiH(NH2)2", "ωB97M-V": 7.13, "PBE0-D3(BJ)": 7.3, "r²SCAN-D4": 7.28, "B2GP-PLYP-D3(BJ)": 7.22, "CCSD(T)": 7.23}, {"member": "SiH2(NH2)2", "ωB97M-V": 9.65, "PBE0-D3(BJ)": 9.32, "r²SCAN-D4": 9.09, "B2GP-PLYP-D3(BJ)": 9.62, "CCSD(T)": 9.81}], "agreement": {"margin": 0.05, "all methods": {"on_each_member's_sign": {"agree": 3, "disagree": 0}, "on_each_pair's_order": {"agree": 3, "disagree": 0}}, "PBE0-D3(BJ) against ωB97M-V": {"on_each_member's_sign": {"agree": 3, "disagree": 0}, "on_each_pair's_order": {"agree": 3, "disagree": 0}, "mean_difference": -0.11, "mean_absolute_difference_as_percent_of_the_mean_size": 2.6, "mean_absolute_difference_in_changes_between_members_as_percent_of_their_mean_size": 19.8}, "r²SCAN-D4 against ωB97M-V": {"on_each_member's_sign": {"agree": 3, "disagree": 0}, "on_each_pair's_order": {"agree": 3, "disagree": 0}, "mean_difference": -0.237, "mean_absolute_difference_as_percent_of_the_mean_size": 3.9, "mean_absolute_difference_in_changes_between_members_as_percent_of_their_mean_size": 28.2}, "B2GP-PLYP-D3(BJ) against ωB97M-V": {"on_each_member's_sign": {"agree": 3, "disagree": 0}, "on_each_pair's_order": {"agree": 3, "disagree": 0}, "mean_difference": -0.02, "mean_absolute_difference_as_percent_of_the_mean_size": 0.9, "mean_absolute_difference_in_changes_between_members_as_percent_of_their_mean_size": 8.3}, "CCSD(T) against ωB97M-V": {"on_each_member's_sign": {"agree": 3, "disagree": 0}, "on_each_pair's_order": {"agree": 3, "disagree": 0}, "mean_difference": 0.09, "mean_absolute_difference_as_percent_of_the_mean_size": 1.1, "mean_absolute_difference_in_changes_between_members_as_percent_of_their_mean_size": 6.0}}}, {"quantity": "the adiabatic ionisation energy, in eV", "methods_and_checks": ["Single points in PySCF, in a triple-zeta basis with diffuse functions (quadruple zeta for CCSD(T)), on ωB97X-D3(BJ) structures, with a shared spin–orbit shift and, unless the value is vertical, zero-point energy. A member may never have been made. Each ion has the lowest form that any start reached. Other isomers weren't searched for, and may lie lower. The check that follows covers only the members that are marked as within it. On 34 measured adiabatic ionisation energies of main-group molecules (mostly small hydrides, halides and alkyls, and none of Ga, In, Sn or Zn), ωB97M-V is off by a mean of 0.16 eV (1.6%), which passes the limit of 3% that was set beforehand, as do its trends."], "members": [{"member": "Si(NH2)2", "ωB97M-V": 8.28, "PBE0-D3(BJ)": 8.08, "r²SCAN-D4": 7.97, "B2GP-PLYP-D3(BJ)": 8.13, "CCSD(T)": 8.28}, {"member": "SiH(NH2)2", "ωB97M-V": 5.73, "PBE0-D3(BJ)": 5.94, "r²SCAN-D4": 5.97, "B2GP-PLYP-D3(BJ)": 5.8, "CCSD(T)": 5.84}, {"member": "SiH2(NH2)2", "ωB97M-V": 9.04, "PBE0-D3(BJ)": 8.78, "r²SCAN-D4": 8.64, "B2GP-PLYP-D3(BJ)": 8.97, "CCSD(T)": 9.12}], "agreement": {"margin": 0.05, "all methods": {"on_each_member's_sign": {"agree": 3, "disagree": 0}, "on_each_pair's_order": {"agree": 3, "disagree": 0}}, "PBE0-D3(BJ) against ωB97M-V": {"on_each_member's_sign": {"agree": 3, "disagree": 0}, "on_each_pair's_order": {"agree": 3, "disagree": 0}, "mean_difference": -0.0833, "mean_absolute_difference_as_percent_of_the_mean_size": 2.9, "mean_absolute_difference_in_changes_between_members_as_percent_of_their_mean_size": 14.2}, "r²SCAN-D4 against ωB97M-V": {"on_each_member's_sign": {"agree": 3, "disagree": 0}, "on_each_pair's_order": {"agree": 3, "disagree": 0}, "mean_difference": -0.157, "mean_absolute_difference_as_percent_of_the_mean_size": 4.1, "mean_absolute_difference_in_changes_between_members_as_percent_of_their_mean_size": 19.3}, "B2GP-PLYP-D3(BJ) against ωB97M-V": {"on_each_member's_sign": {"agree": 3, "disagree": 0}, "on_each_pair's_order": {"agree": 3, "disagree": 0}, "mean_difference": -0.05, "mean_absolute_difference_as_percent_of_the_mean_size": 1.3, "mean_absolute_difference_in_changes_between_members_as_percent_of_their_mean_size": 6.6}, "CCSD(T) against ωB97M-V": {"on_each_member's_sign": {"agree": 3, "disagree": 0}, "on_each_pair's_order": {"agree": 3, "disagree": 0}, "mean_difference": 0.0633, "mean_absolute_difference_as_percent_of_the_mean_size": 0.8, "mean_absolute_difference_in_changes_between_members_as_percent_of_their_mean_size": 3.3}}}, {"quantity": "the peak of the total cross section for ionisation by electrons, in Å²", "methods_and_checks": ["The binary-encounter-Bethe (BEB) model, on PySCF's Hartree–Fock orbitals with its threshold moved to DFT's ionisation energy, or on G₀W₀'s levels from ωB97X-D3(BJ). Both have core potentials beyond Ne. On 13 measured peak cross sections of main-group molecules (etchants, CO2 and halides of Si, Ga, Ge and Sn), BEB on Hartree–Fock's levels is off by a mean of 1.54 Å² (20.6%), and it misses the limits that were set beforehand (20% in values, 50% in their differences, and 85% of those with the right sign). On those 13, BEB on G₀W₀'s levels is off by 22.7%, and misses the limits too. On 7 more (alcohols, oxides of nitrogen and C2H2), which are too few to judge, the two are off by 12.5% and 20.6%, or 16.1% and 19.5% with a rough value for SiMe4."], "members": [{"member": "Si(NH2)2", "BEB on Hartree–Fock's levels": 8.48, "BEB on G₀W₀'s levels": 9.29}, {"member": "SiH(NH2)2", "BEB on Hartree–Fock's levels": 8.86, "BEB on G₀W₀'s levels": 9.69}, {"member": "SiH2(NH2)2", "BEB on Hartree–Fock's levels": 8.87, "BEB on G₀W₀'s levels": 9.62}], "agreement": {"BEB on G₀W₀'s levels against BEB on Hartree–Fock's levels": {"on_each_member's_sign": {"agree": 3, "disagree": 0}, "on_each_pair's_order": {"agree": 2, "disagree": 1}, "mean_difference": 0.797, "mean_absolute_difference_as_percent_of_the_mean_size": 9.1, "mean_absolute_difference_in_changes_between_members_as_percent_of_their_mean_size": 20.5}}}, {"quantity": "the mean static electronic polarisability, in Å³", "methods_and_checks": ["ωB97M-V without its VV10 term, in PySCF, with all electrons in x2c-TZVPPall and diffuse functions. The polarisability is the electronic part alone, from the dipole in small static fields. The check that follows covers only the members that are marked as within it. On 16 measured polarisabilities (of hydrides, halides, three metallocenes and OsO4), ωB97M-V is off by a mean of 0.31 Å³ (3.6%), which passes the limit of 6% that was set beforehand, as do its trends."], "members": [{"member": "Si(NH2)2", "ωB97M-V": 7.67}, {"member": "SiH(NH2)2", "ωB97M-V": 7.81}, {"member": "SiH2(NH2)2", "ωB97M-V": 6.88}]}]}